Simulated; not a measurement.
{"formula": "Co3Ni2Rh2", "space_group": "C2/m", "property": "relaxed structure and formation energy", "method": {"name": "r²SCAN", "program": "dft", "known_error": "On magnetic metals in our tests, it missed measured formation enthalpies by 0.08 eV per atom and volumes by 2% on average. Its competing phases and elements may have used any of our builds. Put on one zero, their energies agreed within 0.13 meV per atom in nine of ten, but about one magnetic run in fifty ended in another state."}, "notes": ["A learned potential took the relaxation's first steps, and DFT finished it. No distortion of lower symmetry was looked for, except any that an order of spins or orbitals brings, so the crystal may be unstable against one.", "The hull is built from a list of measured and predicted phases of these elements, in the same method. Most of those were relaxed by a learned potential and then loosely by DFT, which in a few left the potential's cell as it was.", "In our tests the cohesive energies of 22 transition metals missed by 0.4 eV per atom on average, and a compound carries its elements' errors in proportion.", "The states at the Fermi level are averaged over about 0.1 eV.", "A label such as Co1 counts that element's sites, in the structure's order.", "The formation energy is relative to ferromagnetic fcc Co (lower in r²SCAN than its usual form), ferromagnetic fcc Ni and fcc Rh.", "Our list of phases has no other structure of this formula, so none was compared.", "r²SCAN puts the magnetic metals Cr, Fe and Co too low in energy beside many of their compounds, so one that has been made can seem unstable, most of all where that element is among its competing phases. In our tests, the formation energies of CoSb, Co₂P, Zr₂Co, HfCo₂, FeGe, FeSi and Cr₃Si lay about 0.1 to 0.2 eV per atom above measured ones, but those of Pt's alloys with Cr or Fe (CrPt₃, FePt, FePt₃ and Fe₃Pt) lay about as far below.", "The calculation leaves out spin–orbit coupling, which is strong on Rh, and can change or remove the moments, and with them the order and any gap.", "r²SCAN can give a metal moments that are too large, or that the real one lacks, and can choose the wrong order."], "values": {"formation_energy_eV_per_atom": 0.006, "energy_above_hull_meV_per_atom": 29, "cohesive_energy_eV_per_atom": 4.9, "band_gap_eV": 0.0, "states_at_fermi_level_per_eV_per_atom": 0.83, "unenhanced_sommerfeld_coefficient_mJ_per_K2_per_mol_of_atoms": 1.96, "density_g_per_cm3": 10.05, "volume_Å3_per_atom": 11.8, "magnetic_order": "ferromagnetic", "kind_of_order_is_decided_in_this_method": true, "net_moment_μB_per_formula_unit": 9.36, "dimensions_of_bonding": 3, "is_polar": false, "nearest_neighbours_Å": {"Ni–Ni": 2.51, "Co–Rh": 2.52}, "neighbours": {"Co1": "4 Rh at 2.54 Å, 6 Co (4 at 2.55 and 2 at 2.56 Å) and 2 Ni at 2.58 Å [cuboctahedron]", "Co2": "4 Rh (2 at 2.52 and 2 at 2.54 Å), 3 Ni (2 at 2.54 and 1 at 2.55 Å) and 5 Co (2 at 2.55, 1 at 2.56 and 2 at 2.58 Å) [cuboctahedron]", "Ni": "3 Ni (2 at 2.51 and 1 at 2.61 Å), 5 Rh (1 at 2.53, 2 at 2.58 and 2 at 2.59 Å) and 4 Co (2 at 2.54, 1 at 2.55 and 1 at 2.58 Å) [cuboctahedron]", "Rh": "6 Co (2 at 2.52 and 4 at 2.54 Å), 5 Ni (1 at 2.53, 2 at 2.58 and 2 at 2.59 Å) and 1 Rh at 2.66 Å [cuboctahedron]"}, "lowest_mixture_of_other_formulas": [{"formula": "Co7Rh6", "space_group": "R-3m", "share_of_atoms": 0.619, "formation_energy_eV_per_atom": -0.029, "structure_is_from": "our own calculations"}, {"formula": "CoNi8", "space_group": "I4/mmm", "share_of_atoms": 0.245, "formation_energy_eV_per_atom": -0.007, "structure_is_from": "Alexandria"}, {"formula": "CoNi", "space_group": "Pmma", "share_of_atoms": 0.136, "formation_energy_eV_per_atom": -0.024, "structure_is_from": "our own calculations"}], "energy_above_that_mixture_meV_per_atom": 29}, "structure": {"cell": {"a": 8.045, "b": 3.594, "c": 5.776, "beta": 98.34}, "sites": [["Co", "2a", 0, 0, 0], ["Co", "4i", 0.2859, 0, 0.855], ["Ni", "4i", 0.1465, 0, 0.4286], ["Rh", "4i", 0.427, 0, 0.2785]], "relaxed_in": "r²SCAN", "before_relaxation": {"source": "a calculated one from the Alexandria database", "space_group": "C2/m", "cell": {"a": 8.152, "b": 3.62, "c": 5.8, "beta": 97.92}, "sites": [["Co", "2a", 0, 0, 0], ["Co", "4i", 0.2849, 0, 0.8587], ["Ni", "4i", 0.1458, 0, 0.4257], ["Rh", "4i", 0.4275, 0, 0.2789]]}}, "run_times": {"relaxation_and_ground_state": ["The learned potential PET-OMat, first guess at the structure, which DFT may not use (7 atoms): 7 s on 4 vCPUs (Intel Xeon).", "r²SCAN single point, 15 runs (7 atoms): from 10 s (400 k-points, light settings) to 41 s (400 k-points, spin-polarised, light settings) on 4 vCPUs (AMD EPYC), summing to 5.8 min.", "r²SCAN single point, 28 runs (spin-polarised): from 10 s (14 atoms, 200 k-points, light settings) to 80 s (28 atoms, 120 k-points, light settings) on 16 vCPUs (AMD EPYC), summing to 10 min.", "r²SCAN relaxation, 3 runs (spin-polarised): from 28 s (7 atoms, 576 k-points, 9 steps) to 34 s (14 atoms, 288 k-points, 6 steps) on 16 vCPUs (AMD EPYC), summing to 91 s.", "r²SCAN single point with band energies, 2 runs (7 atoms, 1,296 k-points, spin-polarised): 25 s (bands at 367 k-points) and 31 s (bands at 366 k-points) on 16 vCPUs (AMD EPYC).", "Together these used 3.7 vCPU-hours."]}}